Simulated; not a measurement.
{"formula": "K3U2ZrO9", "space_group": "P3m1", "property": "relaxed structure and formation energy", "method": {"name": "r²SCAN+U (U = 1 eV on uranium)", "program": "dft", "known_error": "On oxides and halides of Ce and uranium in our tests, it missed measured formation enthalpies by 0.04 eV per atom on average."}, "notes": ["A learned potential took the relaxation's first steps, and DFT finished it. No distortion of lower symmetry was looked for, except any that an order of spins or orbitals brings, so the crystal may be unstable against one.", "The values with spin–orbit coupling rest on a further run, with no atom moved and the spins started along c. All the others leave it out.", "The hull is built from a list of measured and predicted phases of these elements, in the same method. Most of those were relaxed by a learned potential and then loosely by DFT, which in a few left the potential's cell as it was.", "The energies of the metals with a U, and of O₂, F₂ and Cl₂, each have a shift that is fitted to measured formation enthalpies.", "A label such as K1 counts that element's sites, in the structure's order.", "The moments on uranium are the spins alone, without the orbital moment, which opposes the spin and is usually as large or larger. The real moments on uranium, and their order, may be quite different, or they may vanish.", "Uranium has no stable isotope, so this crystal is radioactive.", "The formation energy isn't corrected for spin–orbit coupling.", "In our tests on UO₂, CeO₂ and CeF₃, the gap in r²SCAN+U was about 1 to 3 eV too narrow (against the measured gaps in Chen and Kaltsoyannis, J. Phys. Chem. C 126, 11426, 2022; Lukens et al., Chemical Science, 2023; and Itoh et al., Journal of Luminescence, 2009).", "With spin–orbit coupling a gap in r²SCAN+U is usually too narrow, so it needn't be nearer the real one than the gap without.", "r²SCAN+U can choose the wrong magnetic order, or give one to a crystal that really has none.", "With a U, an order of the f orbitals can distort a crystal far more than it really does."], "caution": "Some of these results are doubtful; see the notes after them.", "structure": {"cell": {"a": 5.982, "c": 7.337}, "sites": [["K", "1a", 0, 0, 0], ["K", "1b", "1/3", "2/3", 0.3264], ["K", "1c", "2/3", "1/3", 0.6634], ["U", "1a", 0, 0, 0.488], ["U", "1b", "1/3", "2/3", 0.8366], ["Zr", "1c", "2/3", "1/3", 0.1669], ["O", "3d", 0.1697, 0.8303, 0.6666], ["O", "3d", 0.4988, 0.5012, 0.9941], ["O", "3d", 0.8317, 0.1683, 0.3252]], "relaxed_in": "r²SCAN+U (U = 1 eV on uranium)", "before_relaxation": {"source": "a calculated one from the Alexandria database", "space_group": "P-3m1", "cell": {"a": 6.029, "c": 7.39}, "sites": [["K", "1a", 0, 0, 0], ["K", "2d", "1/3", "2/3", 0.3366], ["U", "2d", "1/3", "2/3", 0.827], ["Zr", "1b", 0, 0, 0.5], ["O", "3e", 0.5, 0, 0], ["O", "6i", 0.1671, 0.8329, 0.6667]]}}, "values": {"formation_energy_eV_per_atom": -3.139, "energy_above_hull_meV_per_atom": 5, "band_gap_eV": 1.41, "gap_is_direct": false, "least_direct_gap_eV": 1.45, "density_g_per_cm3": 6.05, "volume_Å3_per_atom": 15.16, "magnetic_order": "ferromagnetic", "kind_of_order_is_decided_in_this_method": false, "net_moment_μB_per_formula_unit": 1.0, "band_gap_with_spin_orbit_eV": 1.14, "dimensions_of_bonding": 3, "is_polar": true, "nearest_neighbours_Å": {"U–O": 2.07, "Zr–O": 2.07, "K–O": 2.96}, "neighbours": {"K1, K2 and K3": "12 O at 2.96 to 3.02 Å [KO₁₂ cuboctahedron]", "U1": "6 O (3 at 2.11 and 3 at 2.19 Å) [UO₆ octahedron]", "U2": "6 O (3 at 2.07 and 3 at 2.10 Å) [UO₆ octahedron]", "Zr": "6 O (3 at 2.07 and 3 at 2.15 Å) [ZrO₆ octahedron]", "O1": "2 U at 2.10 and 2.19 Å (180° apart) and 4 K (2 at 2.99, 1 at 3.01 and 1 at 3.02 Å)", "O2 and O3": "1 U at 2.07 to 2.11 Å, 1 Zr at 2.07 to 2.15 Å and 4 K at 2.96 to 3.01 Å"}, "shortest_distances_of_other_pairs_Å": {"K–U": 3.58, "K–Zr": 3.64}, "lowest_mixture_of_other_formulas": [{"formula": "K2UZrO6", "space_group": "Fm-3m", "share_of_atoms": 0.667, "formation_energy_eV_per_atom": -3.128, "structure_is_from": "Alexandria"}, {"formula": "KUO3", "space_group": "Pm-3m", "share_of_atoms": 0.333, "formation_energy_eV_per_atom": -3.177, "structure_is_from": "the Materials Project"}], "energy_above_that_mixture_meV_per_atom": 5}, "notes_on_the_results": {"notes": ["The lowest orders that were compared lie within 1 meV per magnetic atom of each other, so in this method the crystal would order only below about 10 K, if at all, unless other pairs of spins couple more strongly.", "The crystal's relaxation began in space group P-3m1 with 15 atoms in the primitive cell, and didn't keep that symmetry.", "Through its 6 O, each U shares corners with 3 U (U–O–U 180°) and 3 Zr. Through its 6 O, Zr shares corners with 6 U. That count leaves out K.", "The formation energy is relative to bcc K, uranium's fitted energy, ω-Zr (not its usual form) and O₂'s fitted energy.", "No other structure of this formula was found to lie lower.", "The magnetic order is undecided, since the lowest states are too close to rank with confidence.", "Occupations of the f shells' natural orbitals, out of 1 for each spin, with U = 1 eV on uranium: U1, majority 1.00, 0.22 × 3, 0.08 × 3 and minority 0.17 × 3, 0.08 × 3, 0.00; U2, 0.28 × 3, 0.14 × 3, 0.00 in both spins. These 5f orbitals are found without spin–orbit coupling, which would mix them, so the real states are combinations of them.", "The electrons with a U may settle in several states, and this is the lowest that a search found in this cell. The orbitals with a U have less symmetry than the starting structure, and the atoms were free to follow.", "The band gap runs from the top of the valence bands at K in the majority spin to the bottom of the conduction bands at A in the other. The least direct gap within one spin lies at H."]}, "run_times": {"relaxation_and_ground_state": ["The learned potential PET-OMat, first guess at the structure, which DFT may not use (15 atoms): 10 s on 4 vCPUs (Intel Xeon).", "r²SCAN+U single point, 9 runs: from 18 s (15 atoms, 36 k-points, light settings) to 1.8 min (30 atoms, 24 k-points, spin-polarised, light settings) on 4 vCPUs, summing to 6.9 min.", "r²SCAN+U single point, 4 runs (spin-polarised): from 29 s (15 atoms, 240 k-points) to 3.5 min (30 atoms, 120 k-points) on 16 vCPUs, summing to 5.2 min.", "r²SCAN+U search for the lowest filling of the orbitals, 3 runs (15 atoms, 18 k-points, spin-polarised, light settings): 18 s to 5.5 min each on 4 vCPUs, summing to 8.5 min.", "r²SCAN+U relaxation, 2 runs (15 atoms, spin-polarised): 21 s (48 k-points, 2 steps) and 2.5 min (100 k-points, 10 steps) on 16 vCPUs.", "r²SCAN+U single point with band energies, 2 runs (15 atoms, 240 k-points, spin-polarised): 29 s (bands at 11 k-points) and 30 s (bands at 40 k-points) on 16 vCPUs (AMD EPYC).", "r²SCAN+U single point with band energies (15 atoms, 36 k-points, bands at 12 k-points, spin-polarised): 40 s on 4 vCPUs (AMD EPYC).", "r²SCAN+U+SOC single point with band energies, 2 runs (15 atoms, 36 k-points): 75 s (bands at 12 k-points) and 2.5 min (with a search for the band edges over many further k-points) on 16 vCPUs.", "Together these used 4.5 vCPU-hours."]}}